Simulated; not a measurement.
{"formula": "Ce2O2BrCl", "space_group": "P4mm", "property": "relaxed structure and formation energy", "method": {"name": "r²SCAN+U (U = 1 eV on Ce)", "program": "dft", "known_error": "On oxides and halides of Ce and uranium in our tests, it missed measured formation enthalpies by 0.04 eV per atom on average."}, "notes": ["A learned potential took the relaxation's first steps, and DFT finished it. No distortion of lower symmetry was looked for, except any that an order of spins or orbitals brings, so the crystal may be unstable against one.", "The hull is built from a list of measured and predicted phases of these elements, in the same method. Most of those were relaxed by a learned potential and then loosely by DFT, which in a few left the potential's cell as it was.", "The energies of the metals with a U, and of O₂, F₂ and Cl₂, each have a shift that is fitted to measured formation enthalpies.", "A label such as Ce1 counts that element's sites, in the structure's order.", "Our list of phases has no other structure of this formula, so none was compared.", "In our tests on UO₂, CeO₂ and CeF₃, the gap in r²SCAN+U was about 1 to 3 eV too narrow (against the measured gaps in Chen and Kaltsoyannis, J. Phys. Chem. C 126, 11426, 2022; Lukens et al., Chemical Science, 2023; and Itoh et al., Journal of Luminescence, 2009).", "r²SCAN+U can choose the wrong magnetic order, or give one to a crystal that really has none."], "caution": "Some of these results are doubtful; see the notes after them.", "structure": {"cell": {"a": 4.086, "c": 7.271}, "sites": [["Ce", "1a", 0, 0, 0], ["Ce", "1b", 0.5, 0.5, 0.3287], ["O", "2c", 0.5, 0, 0.1668], ["Br", "1a", 0, 0, 0.5403], ["Cl", "1b", 0.5, 0.5, 0.8181]], "relaxed_in": "r²SCAN+U (U = 1 eV on Ce)", "before_relaxation": {"source": "a calculated one from the Open Quantum Materials Database", "space_group": "P4mm", "cell": {"a": 4.136, "c": 7.079}, "sites": [["Ce", "1a", 0, 0, 0], ["Ce", "1b", 0.5, 0.5, 0.3407], ["O", "2c", 0.5, 0, 0.1711], ["Br", "1a", 0, 0, 0.5491], ["Cl", "1b", 0.5, 0.5, 0.8077]]}}, "values": {"formation_energy_eV_per_atom": -3.404, "energy_above_hull_meV_per_atom": 5, "band_gap_eV": 1.33, "gap_is_direct": true, "least_direct_gap_eV": 1.33, "density_g_per_cm3": 5.85, "volume_Å3_per_atom": 20.23, "magnetic_order": "ferromagnetic", "kind_of_order_is_decided_in_this_method": false, "net_moment_μB_per_formula_unit": 2.0, "dimensions_of_bonding": 3, "is_polar": true, "nearest_neighbours_Å": {"Ce–O": 2.36, "Ce–Cl": 3.18, "Ce–Br": 3.27}, "neighbours": {"Ce1": "4 O at 2.38 Å, 4 Cl at 3.18 Å and 1 Br at 3.34 Å [1 more Br at 3.93 Å]", "Ce2": "4 O at 2.36 Å, 4 Br at 3.27 Å and 1 Cl at 3.56 Å [1 more Cl at 3.71 Å]", "O": "4 Ce (2 at 2.36 and 2 at 2.38 Å)", "Br": "5 Ce (4 at 3.27 and 1 at 3.34 Å)", "Cl": "5 Ce (4 at 3.18 and 1 at 3.56 Å)"}, "shortest_distances_of_other_pairs_Å": {"Ce–Ce": 3.75}, "lowest_mixture_of_other_formulas": [{"formula": "CeOBr", "space_group": "P4/nmm", "share_of_atoms": 0.5, "formation_energy_eV_per_atom": -3.305, "structure_is_from": "the Materials Project"}, {"formula": "CeOCl", "space_group": "P4/nmm", "share_of_atoms": 0.5, "formation_energy_eV_per_atom": -3.513, "structure_is_from": "the Materials Project"}], "energy_above_that_mixture_meV_per_atom": 5}, "notes_on_the_results": {"notes": ["The lowest orders that were compared lie within 1 meV per magnetic atom of each other, so in this method the crystal would order only below about 10 K, if at all, unless other pairs of spins couple more strongly.", "Through its 4 O, 1 Br and 4 Cl, Ce1 shares faces with 4 Ce, edges with 8 Ce, and corners with 4 Ce. Through its 4 O, 4 Br and 1 Cl, Ce2 shares faces with 4 Ce, edges with 8 Ce, and corners with 4 Ce.", "The formation energy is relative to Ce's fitted energy, O₂'s fitted energy, solid Br₂ and Cl₂'s fitted energy.", "The relaxed crystal is itself among the listed phases, one from OQMD.", "The magnetic order is undecided, since the lowest states are too close to rank with confidence.", "The gap depends on the order: in r²SCAN+U and on the same k-points, another state, with opposed spins and no net moment, has a gap that is 0.06 eV wider.", "An order of the f orbitals strains the crystal by up to 0.3% and shifts atoms by up to 0.01 Å, which is averaged out in the structure that is given.", "Occupations of the f shells' natural orbitals, out of 1 for each spin, with U = 1 eV on Ce: Ce1, majority 0.99, 0.03, 0.02 × 3, 0.01 × 2 and minority 0.02 × 4, 0.01 × 3; Ce2, majority 0.99, 0.03, 0.02 × 4, 0.01 and minority 0.03, 0.02 × 2, 0.01 × 4.", "The electrons with a U may settle in several states, and this is the lowest that a search found in this cell. The orbitals with a U have less symmetry than the starting structure, and the atoms were free to follow. The moment on Ce is the spin alone, without the orbital moment, which opposes the spin and is usually larger.", "The band gap is direct, at Γ. Both edges of the gap belong to the majority spin. The valence bands are as high at Z, to within 0.01 eV."]}, "run_times": {"relaxation_and_ground_state": ["The learned potential PET-MAD, first guess at the structure, which DFT may not use (6 atoms): 10 s on 4 vCPUs (Intel Xeon).", "r²SCAN+U single point, 23 runs: from 17 s (6 atoms, 48 k-points, spin-polarised, light settings) to 3.3 min (6 atoms, 72 k-points, spin-polarised) on 4 vCPUs (Intel Xeon), summing to 27 min.", "r²SCAN+U single point (24 atoms, 96 k-points, spin-polarised): 2.3 min on 16 vCPUs (Intel Xeon).", "r²SCAN+U search for the lowest filling of the orbitals, 3 runs (6 atoms, 18 k-points, spin-polarised, light settings): 10 s to 2.1 min each on 4 vCPUs (Intel Xeon), summing to 3.1 min.", "r²SCAN+U relaxation, 3 runs (6 atoms, 72 k-points, spin-polarised): from 1.9 min (6 steps) to 2.5 min (8 steps) on 4 vCPUs (Intel Xeon), summing to 6.8 min.", "r²SCAN+U relaxation, 4 runs (spin-polarised): from 28 s (6 atoms, 300 k-points, 3 steps) to 1.7 min (6 atoms, 384 k-points, 4 steps) on 16 vCPUs, summing to 3.4 min.", "r²SCAN+U single point with band energies (6 atoms, 384 k-points, bands at 107 k-points, spin-polarised): 43 s on 16 vCPUs (Intel Xeon).", "r²SCAN+U single point with band energies (6 atoms, 384 k-points, bands at 8 k-points, spin-polarised): 85 s on 4 vCPUs (Intel Xeon).", "Together these used 4.3 vCPU-hours."]}}